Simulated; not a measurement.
{"formula": "HfCoIrGa", "space_group": "F-43m", "property": "magnetic ground state among collinear orders", "method": {"name": "r²SCAN", "program": "dft", "known_error": "On metals of V to Ni other than oxides and halides in our tests, it told rightly whether a magnet has a net moment or is an antiferromagnet in 82 of 96, made strong magnets' net moments 14% too large on average, and gave moments to 13 of 22 that have no magnetic order. Its competing phases and elements may have used any of our builds. Put on one zero, their energies agreed within 0.13 meV per atom in nine of ten, but about one magnetic run in fifty ended in another state."}, "notes": ["The moments are spins alone, and a site's is that within a sphere whose radius is about 0.4 of its atom's shortest bond.", "The values with spin–orbit coupling rest on a further run, with no atom moved and the spins started along c. All the others leave it out.", "Plain r²SCAN's moments in the antiferromagnetic metals that we tested were about right where the measured ones are large, but 1 to 2 μB too high where those are about 2 μB or less. Plain r²SCAN also gives moments, small or large, to many metals that have no magnetic order."], "caution": "Some of these results are doubtful; see the notes after them.", "values": {"magnetic_order": "antiferromagnetic", "kind_of_order_is_decided_in_this_method": true, "net_moment_μB_per_formula_unit": 0.0, "site_moments_μB": {"Co": [1.47, -1.47], "Ir": [0.1, -0.1]}, "with_spin_orbit": {"sizes_of_spin_moments_μB": {"Co": 1.48}}, "without_it_on_the_same_k_points": {"sizes_of_spin_moments_μB": {"Co": 1.48}}, "list_of_orders": [{"order": "the ground state's order (spins opposed in 2/3 of the Co–Co pairs at 4.38 Å and none at 6.19 Å)", "energy_meV_per_magnetic_atom": -38}, {"order": "parallel spins", "energy_meV_per_magnetic_atom": 0}, {"order": "spins opposed in 2/3 of the Co–Co pairs at 4.38 Å and 1/3 at 6.19 Å", "energy_meV_per_magnetic_atom": 36}, {"order": "spins opposed in half of the Co–Co pairs at 4.38 Å and all at 6.19 Å", "energy_meV_per_magnetic_atom": 233}]}, "structure": {"cell": {"a": 6.192}, "sites": [["Hf", "4a", 0, 0, 0], ["Co", "4c", 0.25, 0.25, 0.25], ["Ir", "4d", 0.75, 0.75, 0.75], ["Ga", "4b", 0.5, 0.5, 0.5]], "relaxed_in": "r²SCAN", "starting_structure": "a calculated one from the Alexandria database"}, "ground_state": {"method": "r²SCAN", "program": "dft", "energy_above_hull_meV_per_atom": 0}, "notes_on_the_results": {"notes": ["By their coarse meshes of k-points, the list's energies can be several meV off.", "Spins are opposed in 2/3 of the Co–Co pairs at 4.38 Å and in none at 6.19 Å. The spins form alternating (100) layers, 3.1 Å apart.", "This is the lowest state found from five collinear starts. The list's distances and energies, per Co, are from rougher runs with fewer k-points, on the structure relaxed from parallel spins. With the full k-points, and relaxed only where that promised a gain, this state lies 39 meV per Co below parallel spins. Relaxing this order promised next to no gain, so its structure is the one to which the parallel start relaxed. The list leaves out the state without moments, which lies at +442."]}}